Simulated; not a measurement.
{"formula": "Ga5As3S3", "space_group": "Pmm2", "property": "point defect", "of": {"defect": "As on S's site", "site": ["S", "2h", 0.5, 0.3401, 0.2738]}, "method": {"name": "r²SCAN supercell at one k-point, searched from several starting structures in PBEsol, corrected for its size, and set against HSE06's band edges", "program": "VASP 6.6.1, with our DFT code for the band edges and the permittivity, and pydefect 0.10.1 for the correction", "known_error": "This sort of defect wasn't checked systematically, but donors' levels deeper than 0.1 eV were 0.4 eV from measured ones on average, and anion vacancies' 0.6 eV, and localised holes were up to 0.8 eV too deep; formation energies were 0.5 eV off for Schottky and Frenkel pairs, nearly all in halides, and a like calculation of neutral oxygen vacancies was 0.8 eV off."}, "notes": ["Only the nearest neighbours are listed, so longer bonds may be left out.", "The remaining notes are on the crystal's structure and ground state.", "The gap in r²SCAN is typically 20 to 30% too narrow, by our tests."], "caution": "Some of these results are doubtful; see the notes after them.", "structure": {"cell": {"a": 3.884, "b": 11.606, "c": 5.577}, "sites": [["Ga", "1a", 0, 0, 0], ["Ga", "2g", 0, 0.3454, 0.0274], ["Ga", "2h", 0.5, 0.1748, 0.5042], ["As", "1c", 0.5, 0, 0.2597], ["As", "2g", 0, 0.1767, 0.7627], ["S", "1b", 0, 0.5, 0.7964], ["S", "2h", 0.5, 0.3401, 0.2738]], "relaxed_in": "r²SCAN", "starting_structure": "a calculated one, made by putting other elements into a structure from the Materials Project or the Crystallography Open Database and relaxing it with the learned potential PET-OMat"}, "values": {"host_band_gap_eV": 1.71, "stable_charges": [0, -1], "further_charges_may_be_stable": true, "transition_levels": [{"charges": "0/-1", "above_valence_band_eV": 0.46, "below_conduction_band_eV": 1.25, "kind": "hole localised at the defect"}], "formation_energy_with_fermi_level_at_valence_band_top_eV": {"0": 0.91, "-1": 1.37}, "formation_energy_with_fermi_level_in_mid_gap_eV": 0.51, "growth_for_these_energies": {"favours_the_defect": "most", "chemical_potentials_from_elements_at_0_K_eV": {"As": 0.0, "S": -0.75}, "in_equilibrium_with": ["the phases into which the crystal would decompose, in its place", "elemental As", "solid GaAs from the Materials Project", "solid Ga₂S₃ from the Materials Project"]}, "opposite_growth": {"chemical_potentials_from_elements_at_0_K_eV": {"As": -0.31, "S": -0.95}, "in_equilibrium_with": ["the phases into which the crystal would decompose, in its place", "solid GaAs from the Materials Project", "solid GaS from the Materials Project"], "adds_to_formation_energy_eV": 0.1}, "unpaired_electrons": {"0": 1, "-1": 0}}, "ground_state": {"method": "r²SCAN", "program": "our DFT code", "energy_above_hull_meV_per_atom": 20, "magnetic_order": "none"}, "notes_on_the_results": {"notes": ["Charges from +1 to −1 were calculated, in a supercell of 55 atoms whose images lie 9.6 Å apart. There, at one mean-value k-point, away from Γ, VASP relaxed ten defect structures with PBEsol, and then, with r²SCAN, the best at each charge that the defect held. A relaxation stops, often at its first step in the second functional, once it is predicted to gain under 4 meV more in the first or 8 meV in the second, and that gain is counted. One that runs out of steps may have up to 50 meV left. The size correction (after Kumagai and Oba) uses a static permittivity of 10.2 to 12.7 by axis. Of two sites it is on the one that is lowest at a charge of −1, by 1.05 eV in PBEsol. Its other charges were started only there, and on another site its levels may differ.", "Aligned by the mean electrostatic potential, HSE06's valence-band top lies 0.19 eV below r²SCAN's, and its conduction-band bottom 0.23 eV above r²SCAN's, whose gap is 1.29 eV with the supercell's settings. Unless it is said below, a deep level stays put while those edges move, so its depth changes by that edge's shift.", "At the level (0/−1) the hole is localised on a single As (one with 3 Ga neighbours). Its energy is taken from the orbital that it empties, in the distorted cell with that orbital filled, since r²SCAN would spread it out, and moves with the valence-band top from r²SCAN to HSE06. In our tests holes that spread this far over their neighbours came out 0.2 to 0.3 eV too deep in a cell of the usual size. It isn't known whether the defect can turn positive, since no starting structure put a second hole into the first one's distortion.", "At a charge of −1, it has 3 Ga at 2.38 to 2.43 Å, where S had 3 Ga at 2.31 to 2.38 Å, and lies 0.4 Å off the site. At a charge of 0 the defect has the localised hole. 51% of its orbital is on one As. The As's 3 bonds to Ga, of 2.38 to 2.43 Å, lengthen by 0.02 Å. The As moves 0.38 Å relative to those neighbours.", "These energies put the crystal 20 meV per atom above its competing phases of other formulas, which is within the functional's error, so it is taken as level with them, which narrows the chemical potentials' range or fixes them.", "The following capture's numbers are only for information, and aren't settled, since the carrier is loosely trapped, and in GaN such a one's emission came out 0.8 eV too low. At a charge of 0 the defect can capture an electron from the conduction-band bottom, which frees 1.25 eV. The atoms then move, by 4.6 amu^½ Å in mass-weighted distance, and give 0.46 eV to phonons, so the emission peaks at 0.79 eV. Of that relaxation, 0.07 eV is the correction for the cell's size, mostly for the ions' polarisation beyond it. The motion and its forces are only those within the cell. By the forces that set off that motion, the phonons' mean energy is 18 meV, and so the Huang–Rhys factor is 26. That makes the band 0.21 eV wide at half its height in the cold, and 0.37 eV at 300 K. The two states' parabolas cross 0.34 eV up, which is the classical barrier to capture without light. Any error in HSE06's gap passes into these energies.", "With the Fermi level less than 0.34 eV below the conduction-band bottom its energy is below zero, so it would form until it had pushed the Fermi level back."]}, "run_times": {"this_property": ["Our DFT code, r²SCAN single point (11 atoms, 32 k-points): 12 s on 4 vCPUs (Intel Xeon).", "Our DFT code, HSE06 single point with band energies (11 atoms, 64 k-points, bands at 4 k-points): 1.8 min on 16 vCPUs (AMD EPYC).", "Our DFT code, r²SCAN single point with band energies (11 atoms, 72 k-points, bands at 4 k-points): 20 s on 4 vCPUs (Intel Xeon).", "Our DFT code, r²SCAN DFPT Γ-point phonons, permittivity and Born charges with their ground state (11 atoms, 100 k-points, further k-points of its own for the field's response): 2.2 min on 16 vCPUs (Intel Xeon).", "pydefect, finite-size charge corrections, 14 runs: 2 to 4 s each on 4 vCPUs, summing to 34 s.", "Its runs, timed or not, include those on the perfect crystal, and any on an element, but not those behind its hull of competing phases."]}}